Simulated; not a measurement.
{"formula": "Sr2PtSb2", "space_group": "C2/m", "property": "Mössbauer parameters", "of": {"nucleus": "121Sb"}, "method": {"name": "r²SCAN+rVV10", "program": "dft", "known_error": "In our tests its isomer shifts missed 16 measured ones by 0.5 mm/s on average, and its quadrupole couplings missed 83 measured ones of various elements, three of them Sb's, by 10% in the median."}, "notes": ["The parameters are for atoms at rest. Velocities are for the γ ray of 37.13 keV. The coupling is eQVzz, for the ground level's tabulated quadrupole moment Q of −543 mb (Stone, IAEA, INDC(NDS)-0833, 2021). A site's number counts its element's sites in the structure's order.", "The isomer shift is against InSb, from the density at the nucleus by a straight line that is fitted to the measured shifts of 16 sites. In our tests that line put InSb itself at +0.47 mm/s, and not at zero. How well it ranks similar crystals hasn't been tested.", "Spin–orbit coupling is left out, which can move the gradients at and beside Pt and Sb. In our tests it moved some heavy elements' by next to nothing, and Bi's in Bi₂Se₃ by over half."], "values": {"sites": {"Sb1": {"isomer_shift_mm_per_s": 1.16, "quadrupole_coupling_mm_per_s": -11.37, "Vzz_1e21_V_per_m2": 25.9, "asymmetry": 0.6, "Vzz_axis": "towards a neighbouring Sb"}, "Sb2": {"isomer_shift_mm_per_s": 0.68, "quadrupole_coupling_mm_per_s": -11.98, "Vzz_1e21_V_per_m2": 27.3, "asymmetry": 0.46, "Vzz_axis": "at 75° to its shortest bond (to Pt)"}}, "mean_isomer_shift_mm_per_s": 0.92}, "structure": {"cell": {"a": 11.801, "b": 4.621, "c": 11.906, "beta": 115.56}, "sites": [["Sr", "4i", 0.0887, 0, 0.3963], ["Sr", "4i", 0.3012, 0, 0.8581], ["Pt", "4i", 0.4352, 0, 0.1893], ["Sb", "4i", 0.045, 0, 0.9062], ["Sb", "4i", 0.3666, 0, 0.3751]], "relaxed_in": "r²SCAN+rVV10", "starting_structure": "a calculated one from the Alexandria database"}, "ground_state": {"method": "r²SCAN+rVV10", "program": "dft", "energy_above_hull_meV_per_atom": 57, "magnetic_order": "none"}, "notes_on_the_results": {"notes": ["By Löwdin's projections, Sb1's valence shell holds 1.48 s and 3.61 p electrons, of which the p orbital along the axis of Vzz holds 0.99 electrons, and the two across it 1.31 each on average; Sb2's valence shell holds 1.51 s and 3.72 p electrons, of which the p orbital along the axis of Vzz holds 1.06 electrons, and the two across it 1.33 each on average. These counts move charge from anions to cations, so they compare only between sites with like neighbours, and to about 0.03 electron. In our tests such counts followed large changes of a gradient, but not always those of about 10%. In a few test crystals an s electron was worth about −19 mm/s of shift, and a p electron +1."]}, "run_times": {"this_property": ["r²SCAN+rVV10 single point with electric field gradients, 2 runs (10 atoms): 26 s (675 k-points) and 45 s (1,512 k-points) on 16 vCPUs (AMD EPYC).", "r²SCAN+rVV10 single point (10 atoms, 384 k-points): 26 s on 16 vCPUs (AMD EPYC).", "Together these used 26 vCPU-minutes."]}}